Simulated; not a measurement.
{"formula": "Rb2K2ZnBi2", "space_group": "R-3m", "property": "electric field gradients and quadrupole couplings", "method": {"name": "r²SCAN+rVV10", "program": "dft", "known_error": "In our tests on 74 crystals, 83 quadrupole couplings of various elements lay typically 10% from the measured ones, and within 25% four times in five, though small ones can be far off."}, "notes": ["The gradients are for atoms at rest. Vzz is the tensor's principal value of largest size. A coupling is the size of eQVzz/h, for the isotope's tabulated quadrupole moment Q (Stone, IAEA, INDC(NDS)-0833, 2021, and for Bi arXiv:2503.19488). The gradients are calculated with harder PAW data than usual, which can change the gradients at elements other than Bi by about a tenth.", "Spin–orbit coupling is left out, which can move the gradients at and beside Bi. In our tests it moved some heavy elements' by next to nothing, and Bi's in Bi₂Se₃ by over half.", "The remaining notes are on the crystal's structure and ground state.", "The ground state's two gaps alone don't show whether spin–orbit coupling has inverted the bands.", "Without spin–orbit coupling, the gap in r²SCAN+rVV10 of a compound of Pb, Bi or Po can be far wider than the real one, as it is in PbTe and Bi₂Te₃.", "With spin–orbit coupling a gap in r²SCAN+rVV10 is usually too narrow, unless the bands are inverted, so it needn't be nearer the real one than the gap without."], "structure": {"cell": {"a": 6.179, "c": 29.018}, "sites": [["Rb", "6c", 0, 0, 0.3759], ["K", "6c", 0, 0, 0.2092], ["Zn", "3a", 0, 0, 0], ["Bi", "6c", 0, 0, 0.0877]], "relaxed_in": "r²SCAN+rVV10", "starting_structure": "a calculated one from the Open Quantum Materials Database"}, "values": {"sites": {"Rb": {"Vzz_1e21_V_per_m2": 5.03, "asymmetry": 0.0, "isotope": "87Rb", "quadrupole_coupling_size_MHz": 16.2, "highest_NQR_line_MHz": 8.12}, "K": {"Vzz_1e21_V_per_m2": 0.52, "asymmetry": 0.0, "isotope": "39K", "quadrupole_coupling_size_MHz": 0.765, "highest_NQR_line_MHz": 0.382}, "Zn": {"Vzz_1e21_V_per_m2": -13.6, "asymmetry": 0.0, "isotope": "67Zn", "quadrupole_coupling_size_MHz": 40.2, "highest_NQR_line_MHz": 12.1}, "Bi": {"Vzz_1e21_V_per_m2": 29.1, "asymmetry": 0.0, "Vzz_axis": "along c (towards a neighbouring Zn)", "isotope": "209Bi", "quadrupole_coupling_size_MHz": 297, "highest_NQR_line_MHz": 49.5}}}, "ground_state": {"method": "r²SCAN+rVV10", "program": "dft", "energy_above_hull_meV_per_atom": 11, "magnetic_order": "none"}, "notes_on_the_results": {"notes": ["By Löwdin's projections, Bi's p orbital along the axis of Vzz holds 1.38 electrons, and the two across it 1.62 each on average. These counts move charge from anions to cations, so they compare only between sites with like neighbours, and to about 0.03 electron. In our tests such counts followed large changes of a gradient, but not always those of about 10%."]}, "run_times": {"this_property": ["r²SCAN+rVV10 single point with electric field gradients (7 atoms, 108 k-points, 800 eV cutoff): 55 s on 4 vCPUs (Intel Xeon).", "r²SCAN+rVV10 single point (7 atoms, 108 k-points): 27 s on 4 vCPUs (Intel Xeon).", "Together these used 5.5 vCPU-minutes."]}}